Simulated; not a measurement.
{"formula": "SnMoF6", "space_group": "C2/m", "property": "electric field gradients and quadrupole couplings", "method": {"name": "r²SCAN+U (U = 2.7 eV on Mo)", "program": "dft", "known_error": "In our tests on 74 crystals, none a known magnet or with a U, 83 quadrupole couplings lay typically 10% from the measured ones, but small ones can be far off, and in four salts with nearly degenerate d orbitals Fe's Mössbauer splittings were mostly 1.6 to 3 times too large."}, "notes": ["The gradients are for atoms at rest. Vzz is the tensor's principal value of largest size. A coupling is the size of eQVzz/h, for the isotope's tabulated quadrupole moment Q (Stone, IAEA, INDC(NDS)-0833, 2021). A site's number counts its element's sites in the structure's order.", "Spin–orbit coupling is left out, which can move the gradients at and beside Sn. In our tests it moved some heavy elements' by next to nothing, and Bi's in Bi₂Se₃ by over half.", "The gradients are those of the magnetic state, whose order, uneven filling of the orbitals or slight distortion can give a site a gradient or an asymmetry that the structure's symmetry forbids. Where it makes a site's atoms differ, the largest is given. An NQR line leaves out the hyperfine field of that order, which would split it.", "The remaining notes are on the crystal's structure and ground state.", "The gap in r²SCAN+U may be too narrow, but a U on Mo or W can also open a gap in a crystal that is really a metal.", "r²SCAN+U can choose the wrong magnetic order, or give one to a crystal that really has none.", "With a U, an order of the d orbitals can distort a crystal far more than it really does."], "caution": "The crystal's structure or ground state is in some doubt; see the notes after the results.", "structure": {"cell": {"a": 10.063, "b": 6.146, "c": 5.895, "beta": 124.87}, "sites": [["Sn", "2a", 0, 0, 0], ["Mo", "2d", 0, 0.5, 0.5], ["F", "4i", 0.2717, 0, 0.1553], ["F", "8j", 0.0593, 0.2761, 0.3397]], "relaxed_in": "r²SCAN+U (U = 2.7 eV on Mo)", "starting_structure": "a calculated one, made by putting other elements into a structure from the Materials Project or the Crystallography Open Database and relaxing it with the learned potential PET-OMat"}, "values": {"sites": {"Sn": {"Vzz_1e21_V_per_m2": -5.9, "asymmetry": 0.12}, "Mo": {"Vzz_1e21_V_per_m2": -15.8, "asymmetry": 0.02, "Vzz_axis": "towards a neighbouring F", "isotope": "95Mo", "quadrupole_coupling_size_MHz": 8.42, "highest_NQR_line_MHz": 2.53}, "F1": {"Vzz_1e21_V_per_m2": 10.4, "asymmetry": 0.17}, "F2": {"Vzz_1e21_V_per_m2": 9.27, "asymmetry": 0.52}}}, "ground_state": {"method": "r²SCAN+U", "program": "dft", "energy_above_hull_meV_per_atom": 144, "magnetic_order": "ferromagnetic", "kind_of_order_is_decided_in_this_method": false}, "notes_on_the_results": {"notes": ["By Löwdin's projections, Mo's d orbitals hold 3.74 electrons, and dxy + dx²−y² − (dxz + dyz)/2 − dz² is −0.67, with z along the axis of Vzz. These counts move charge from anions to cations, so they compare only between sites with like neighbours, and to about 0.03 electron. A positive imbalance makes Vzz more positive, but uneven p orbitals, which aren't counted, often outweigh it.", "The remaining notes are on the crystal's structure and ground state.", "The crystal's relaxation moved far from the starting structure.", "The crystal's relaxation began in space group Fm-3m with 8 atoms in the primitive cell, and didn't keep that symmetry.", "The magnetic order is undecided, since the lowest states are too close to rank with confidence.", "The gap depends on the order: in r²SCAN+U and on the same k-points, another state, with opposed spins and no net moment, has a gap that is 0.13 eV wider.", "The electrons with a U may settle in several states, and this is the lowest that a search found in this cell."]}, "run_times": {"this_property": ["r²SCAN+U single point with electric field gradients (8 atoms, 294 k-points, spin-polarised): 16 s on 16 vCPUs (AMD EPYC).", "r²SCAN+U single point (8 atoms, 294 k-points, spin-polarised): 23 s on 16 vCPUs (AMD EPYC).", "Together these used 10 vCPU-minutes."]}}